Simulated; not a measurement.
{"formula": "Tl2VCl5", "space_group": "P4/mmm", "property": "effective masses", "method": {"name": "r²SCAN+U+rVV10 without spin–orbit coupling or phonons, as the bare bands' conductivity masses, averaged over each edge's carriers at 300 K", "program": "The DFT code and BoltzTraP2 26.3.1"}, "notes": ["A carrier's mass is the harmonic mean over directions.", "The distance to the next band is the least at one k-point, among the states within 0.1 eV of the edge.", "Spin–orbit coupling on its heavy atoms can change the masses markedly.", "Spin–orbit coupling splits a degenerate valence top, and can make the holes' density-of-states mass lighter.", "The moments are held in their order, which a real crystal may have lost at 300 K. Another order, even of nearly the same energy, can halve or double a heavy mass.", "These masses can depend strongly on the U, and with the same U two codes differed by a quarter in one of our tests. Real carriers in such a crystal may hop as small polarons, which are left out.", "The remaining notes are on the crystal's structure and ground state.", "In our tests on five chlorides and bromides, the gap in r²SCAN with a U was up to 1.5 eV too narrow.", "r²SCAN+U+rVV10 can choose the wrong magnetic order, or give one to a crystal that really has none."], "caution": "Some of these results are doubtful; see the notes after them.", "values": {"electron_mass_mₑ": 12, "electron_masses_by_direction_mₑ": {"in the ab plane": 10, "along c": 20}, "electron_density_of_states_mass_mₑ": 7.3, "effective_density_of_conduction_states_at_300_K_per_cm3": 4.9e+20, "distance_to_the_next_conduction_band_of_its_spin_eV": 1.11, "hole_mass_mₑ": 5.8, "hole_masses_by_direction_mₑ": {"in the ab plane": 6.0, "along c": 5.5}, "hole_density_of_states_mass_mₑ": 8.2, "effective_density_of_valence_states_at_300_K_per_cm3": 5.8e+20, "distance_to_the_next_valence_band_of_its_spin_eV": 0.0}, "structure": {"cell": {"a": 6.849, "c": 4.787}, "sites": [["Tl", "2e", 0, 0.5, 0.5], ["V", "1a", 0, 0, 0], ["Cl", "1b", 0, 0, 0.5], ["Cl", "4j", 0.2437, 0.2437, 0]], "relaxed_in": "r²SCAN+U+rVV10 (U = 1 eV on V)", "starting_structure": "a calculated one, made by putting other elements into a structure from the Materials Project or the Crystallography Open Database and relaxing it with the learned potential PET-OMat"}, "ground_state": {"method": "r²SCAN+U+rVV10", "program": "dft", "energy_above_hull_meV_per_atom": 30, "magnetic_order": "antiferromagnetic"}, "notes_on_the_results": {"notes": ["Two bands of one spin meet at the valence top, to within 5 meV.", "The gap of these bands, 1.59 eV, is well under HSE06's, 2.86, but HSE06 can overstate the gaps of such compounds, so either may be the nearer.", "The magnetic cell is twice as large as the crystal's primitive cell. That folds the bands, so the next band can be the same one, brought from another wavevector."], "on_the_method": {"known_error": "We have no test on magnets or on bands as narrow as its electrons' and holes', whose masses depend strongly on the functional and the U, and whose real carriers often hop as small polarons."}}, "run_times": {"this_property": ["r²SCAN+U+rVV10 single point with band energies, 5 runs (16 atoms, 96 k-points, spin-polarised): from 11 s (bands at 18 k-points) to 50 s (bands at 320 k-points) on 16 vCPUs, summing to 2.9 min.", "BoltzTraP2, band interpolation and Boltzmann transport (16 atoms, 8 bands, 124 irreducible k-points): 3 s on 4 vCPUs (Intel Xeon).", "Together these used 47 vCPU-minutes."]}}